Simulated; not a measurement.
{"formula": "Pa2AsON", "space_group": "P3m1", "property": "optical response and colour of a metal", "method": {"name": "r²SCAN", "program": "dft", "known_error": "In our tests on 21 metals, its reflectance near 633 nm missed the measured one by 4 percentage points in the median, but by 19 to 28 in copper, TiN and AuAl₂, and in an earlier test by 38 in VN."}, "notes": ["The spectrum is that of independent particles, without local fields or spin–orbit coupling. The free electrons' damping isn't calculated, but taken as 0.1 eV. The transitions between bands are smeared by 0.1 eV, and their lifetimes, which would smooth peaks and dips, are left out.", "A reflectance is a flat surface's at normal incidence, and the colour is that of its mirror reflection in daylight. They and ε are means over polarisations. The film is free-standing and has that mean ε, and the sunlight is AM1.5G. The sphere is far smaller than the wavelength, and a value for a range is a mean over photon energy.", "These are the figures of the magnetic order that is given, and can change much with that order. The plasma energy and colour can be far off if the moments are false. Correlation, which makes the electrons of a narrow f band heavier, is left out, so the real plasma energies are probably lower. r²SCAN misplaces the f levels of Pa, so the transitions from or to them are unreliable.", "The remaining notes are on the crystal's structure and ground state.", "Few compounds of Pa have been made, so a missing competing phase is likelier than usual.", "DFT can miss strong correlation in the 5f bands of protactinium, so the real states at the Fermi level may be quite different."], "caution": "Some of these results are doubtful; see the notes after them.", "structure": {"cell": {"a": 3.893, "c": 6.796}, "sites": [["Pa", "1a", 0, 0, 0], ["Pa", "1b", "1/3", "2/3", 0.4292], ["As", "1c", "2/3", "1/3", 0.7152], ["O", "1a", 0, 0, 0.3423], ["N", "1b", "1/3", "2/3", 0.1002]], "relaxed_in": "r²SCAN", "starting_structure": "a guess, made by putting other elements into another crystal's structure, and relaxing or resizing it with learned potentials"}, "values": {"unscreened_plasma_energy_of_free_electrons_eV": null, "polarisation_of_plasmon_and_onset": "none, as they are those of the mean ε", "lowest_plasmon_eV": null, "interband_onset_eV": null, "reflectance_percent": {"450 nm": 35, "550 nm": 44, "633 nm": 33, "650 nm": 32}, "permittivity_at_633_nm": {"ε1": 12, "ε2": 5.2}, "interband_ε2": {"0.5 eV": 34, "0.75 eV": 22, "1 eV": 22, "1.25 eV": 13, "1.5 eV": 4.5, "2 eV": 5.5, "3 eV": 9.3, "5 eV": 8.4}, "colour_CIELAB": {"L*": 70, "a*": -10, "b*": 5, "C*": 11}, "sunlight_absorbed_by_an_opaque_piece_percent": 61, "daylight_through_a_10_nm_film_percent": 33, "width_of_hyperbolic_range_eV": 0.0, "absorption_of_a_small_sphere_in_water_um2_per_um3": {"400 to 700 nm": 11, "700 to 1350 nm": 7.6}, "mean_interband_ε2_from_800_to_2500_nm": 18}, "ground_state": {"method": "r²SCAN", "program": "dft", "energy_above_hull_meV_per_atom": 0, "magnetic_order": "ferrimagnetic"}, "notes_on_the_results": {"notes": ["In this method it is a semimetal, whose few free carriers depend on how the Fermi level is smeared. Their plasma energy comes out about 0.4 eV (0.3 across c and 0.5 along c), which is too rough to count as a value, and the plasmon gets none either.", "Up to 8 eV, the mean ε₂ of the transitions between bands has a local peak of 15 at 2.4 eV. It is already over 1 at 0.3 eV, the lowest energy that is looked at, so no onset is given.", "At 633 nm, depending on the polarisation, it reflects 34% across c and 31% along c, a contrast of 3 points.", "Between 0.5 and 5 eV, a small sphere of it in water absorbs with its most prominent peak at 1.38 eV, where its cross-section for each volume is 16 μm² per μm³ and ε is −0.45 + 6.6i for the polarisation that absorbs most. By 5 eV that cross-section has risen further, to 43. The sphere's plasmon needs ε₁ near −3.5 and a small ε₂.", "From 0.54 eV to 0.88 eV, ε₁ is negative for one polarisation and positive for another, and that is the widest of several such stretches. But to count as hyperbolic it has to be larger in size than ε₂ in both, and no such range is 0.05 eV wide. Within that stretch it comes nearest at 0.72 eV, where ε is 17 + 23i across c and −8.3 + 23i along c.", "The remaining notes are on the crystal's structure and ground state.", "DFT often gives a metal weak moments that the real one lacks, so this one's may not be real.", "Spin–orbit coupling takes the ground state's density of states at the Fermi level from 0.23 to 0.41 per eV per atom."]}, "run_times": {"this_property": ["r²SCAN single point with independent-particle optics (5 atoms, 1,352 k-points, 51 empty bands, k·p interpolation between the k-points, spin-polarised): 17 min on 16 vCPUs (Intel Xeon)."]}}